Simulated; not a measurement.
{"formula": "CoGa3", "space_group": "Cmcm", "property": "Bader charges", "method": {"name": "r²SCAN, with Bader's analysis of the density", "program": "our DFT code", "known_error": "In our tests on over 100 crystals, our DFT code's and VASP's mean charges of an element differed by 0.01 e in the median, and by about 0.3 e at most, in perchlorates, where our DFT code's match a calculation with all the electrons."}, "notes": ["Sites are numbered by element in the order of the structure's list, and are given only where an element's atoms differ by 0.05 e or more.", "A Bader charge is not an oxidation state: in a salt it's usually smaller, and in an alloy it also counts how the atoms share the space.", "Our own script averages the atoms' charges, and gives any maximum of the density on a bond between two like atoms of a non-metal or metalloid to those atoms.", "Electrons between the atoms, as in an electride, count as an atom's unless the density has a maximum there.", "The remaining notes are on the crystal's structure and ground state.", "r²SCAN puts the magnetic metals Cr, Fe and Co too low in energy beside many of their compounds, so one that has been made can seem unstable, most of all where that element is among its competing phases.", "r²SCAN can give a metal moments that are too large, or that the real one lacks, and can choose the wrong order."], "caution": "The crystal's structure or ground state is in some doubt; see the notes after the results.", "values": {"mean_charges_e": {"Co": -0.47, "Ga": 0.16}, "charges_of_unlike_sites_e": {"Ga1": 0.26, "Ga2": 0.11}, "mean_basin_volumes_Å3": {"Co": 13.3, "Ga": 14.6}}, "structure": {"cell": {"a": 3.099, "b": 8.891, "c": 8.277}, "sites": [["Co", "4c", 0, 0.2342, 0.25], ["Ga", "4c", 0, 0.9521, 0.25], ["Ga", "8f", 0, 0.3621, 0.5431]], "relaxed_in": "r²SCAN", "starting_structure": "a calculated one from the Alexandria database"}, "ground_state": {"method": "r²SCAN", "program": "our DFT code", "energy_above_hull_meV_per_atom": 77, "magnetic_order": "antiferromagnetic"}, "notes_on_the_results": {"notes": ["The remaining notes are on the crystal's structure and ground state.", "The crystal lies 77 meV per atom above another structure of this formula, a measured one (COD 1536084) in space group P4_2/mnm."]}, "run_times": {"this_property": ["Our DFT code, r²SCAN single point with Bader charges (8 atoms, 768 k-points, spin-polarised): 64 s on 16 vCPUs (AMD EPYC)."]}}